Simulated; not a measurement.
{"formula": "Ca3PdSn3", "space_group": "C2/m", "property": "Bader charges", "method": {"name": "r²SCAN, with Bader's analysis of the density", "program": "our DFT code", "known_error": "In our tests on over 100 crystals, our DFT code's and VASP's mean charges of an element differed by 0.01 e in the median, and by about 0.3 e at most, in perchlorates, where our DFT code's match a calculation with all the electrons."}, "notes": ["Sites are numbered by element in the order of the structure's list, and are given only where an element's atoms differ by 0.05 e or more.", "A Bader charge is not an oxidation state: in a salt it's usually smaller, and in an alloy it also counts how the atoms share the space.", "Our own script averages the atoms' charges, and gives any maximum of the density on a bond between two like atoms of a non-metal or metalloid to those atoms.", "Electrons between the atoms, as in an electride, count as an atom's unless the density has a maximum there.", "The values leave out spin–orbit coupling."], "structure": {"cell": {"a": 11.242, "b": 4.692, "c": 15.227, "beta": 109.42}, "sites": [["Ca", "4i", 0.0318, 0, 0.3849], ["Ca", "4i", 0.0968, 0, 0.9192], ["Ca", "4i", 0.2398, 0, 0.2349], ["Pd", "4i", 0.2548, 0, 0.6055], ["Sn", "4i", 0.3567, 0, 0.4593], ["Sn", "4i", 0.3829, 0, 0.9224], ["Sn", "4i", 0.4672, 0, 0.761]], "relaxed_in": "r²SCAN", "starting_structure": "a calculated one from the Alexandria database"}, "values": {"mean_charges_e": {"Ca": 1.38, "Pd": -1.11, "Sn": -1.01}, "charges_of_unlike_sites_e": {"Sn1": -0.38, "Sn2": -1.34, "Sn3": -1.3}, "mean_basin_volumes_Å3": {"Ca": 15.5, "Pd": 27.7, "Sn": 38.4}}, "ground_state": {"method": "r²SCAN", "program": "our DFT code", "energy_above_hull_meV_per_atom": 0, "magnetic_order": "none"}, "run_times": {"this_property": ["Our DFT code, r²SCAN single point with Bader charges (14 atoms, 288 k-points): 22 s on 16 vCPUs (AMD EPYC)."]}}